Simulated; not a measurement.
{"formula": "MgCd4Te5", "space_group": "I-4m2", "property": "large polarons", "method": {"name": "r²SCAN+rVV10, by Fröhlich's model and Feynman's solution of it, from the band masses, the Born charges and the vibrations at Γ, with the response to a field in r²SCAN", "program": "dft", "known_error": "In our tests on six simple semiconductors and halides, the electrons' coupling lay within 20% of the value that follows from measurements in five (listed by Devreese, arXiv:cond-mat/0004497) and was half of it in CuCl (whose measured phonon we took from memory), and holes, edges of d or f bands and compounds of Pb, Bi or Po weren't tested."}, "notes": ["Spin–orbit coupling is left out. Where an edge is made of the levels of Te, other than s levels, it can change that carrier's mass severalfold, and the other values change with the mass.", "Masses are in electron masses, at the polar phonons' energy from each band edge, and α is the Fröhlich coupling. The model leaves out short-range forces, which can trap a carrier whatever its α.", "The remaining notes are on the crystal's structure and ground state.", "The gap in r²SCAN+rVV10 is typically 20 to 30% too narrow, by our tests.", "With spin–orbit coupling a gap in r²SCAN+rVV10 is usually too narrow, so it needn't be nearer the real one than the gap without."], "caution": "Some of these results are doubtful; see the notes after them.", "values": {"electron_frohlich_coupling": 0.365, "electron_polaron_binding_meV": 8.1, "electron_polaron_mass_m_e": 0.13, "hole_frohlich_coupling": 0.795, "hole_polaron_binding_meV": 18, "hole_polaron_mass_m_e": 0.7, "mean_longitudinal_polar_phonon_meV": 22}, "structure": {"cell": {"a": 4.602, "c": 32.477}, "sites": [["Mg", "2a", 0, 0, 0], ["Cd", "4e", 0, 0, 0.1997], ["Cd", "4e", 0, 0, 0.4009], ["Te", "2c", 0, 0.5, 0.25], ["Te", "4f", 0, 0.5, 0.0484], ["Te", "4f", 0, 0.5, 0.6494]], "relaxed_in": "r²SCAN+rVV10", "starting_structure": "a calculated one, made by putting other elements into a structure from the Materials Project or the Crystallography Open Database and relaxing it with the learned potential PET-OMat"}, "ground_state": {"method": "r²SCAN+rVV10", "program": "dft", "energy_above_hull_meV_per_atom": 1, "magnetic_order": "none"}, "notes_on_the_results": {"notes": ["ε∞ is 6.86 and ε₀ is 9.68, and 1/ε∞ − 1/ε₀, as a mean over directions, is 0.0426. The longitudinal polar modes that screen most lie between 20 and 34 meV.", "Electrons, at Γ: the conductivity mass is 0.12, and α uses ⟨√m⟩² = 0.12. Summed over the polar modes, α is 0.36, and with a mean phonon of 22 meV the length √(ħ/2mω) is 38.5 Å. The polaron is bound by 8.1 meV, and its mass is 0.13.", "Holes, at Γ: the conductivity mass is 0.60, and α uses ⟨√m⟩² = 0.55, over 3 bands. Summed over the polar modes, α is 0.79, and with a mean phonon of 22 meV the length √(ħ/2mω) is 17.7 Å. The polaron is bound by 17.7 meV, and its mass is 0.70. With the band's anisotropy, the coupling adds to the polaron's mass, to first order, as α = 0.88 would in a round band. By direction and band, the masses run from about 0.11 to 2.9 or more, so one mass stands for them only roughly.", "Each band within 0.12 eV of an edge is calculated out to 0.4 Å⁻¹ from it, and interpolated smoothly between the calculated directions. The conductivity mass is from the carriers' mean squared speed in those bands, by Boltzmann's weights. Their kT is set to two fifths of the phonons' energy, so that a parabolic band's current would be carried at that energy.", "For the coupling and the range of masses, a band is taken as a parabola in each direction, which understates α and the polaron's mass where it flattens further out. Where it doesn't reach the phonons' energy, the parabola is fitted where it comes nearest to that, and is rough. In the coupling, a split-off band counts by its Boltzmann factor at 300 K, or is left out if it's over 0.04 eV away and flat in some direction. A polaron's mass is the conductivity mass times the factor that Feynman's whole solution gives for the ellipsoid that best fits its band.", "With so narrow a calculated gap, ε∞ and a light band's mass can be far off, and the polarons' values with them."]}, "run_times": {"this_property": ["r²SCAN+rVV10 finite-difference Γ-point phonons with their ground state (10 atoms, 81 k-points): 1.8 min on 16 vCPUs (AMD EPYC).", "r²SCAN DFPT permittivity and Born charges with their ground state (10 atoms, 81 k-points, 200-point k-mesh for the density and further k-points of its own for the field's response): 7.5 min on 4 vCPUs (Intel Xeon 6975P-C).", "r²SCAN+rVV10 single point with band energies (10 atoms, 25 k-points, bands at 49 k-points): 14 s on 16 vCPUs (AMD EPYC).", "Together these used 62 vCPU-minutes."]}}